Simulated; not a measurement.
{"formula": "CaMnO3", "space_group": "Imma", "property": "band gap", "method": {"name": "HSE06, without phonons or spin–orbit coupling", "program": "dft", "known_error": "In our tests on 44 magnetic insulators of 3d metals, HSE06 missed the measured gap, mostly an edge of absorption, by 0.7 eV on average, and was usually too wide."}, "notes": ["Coordinates of k are in the reciprocal axes of the conventional cell.", "The remaining notes are on the crystal's structure and ground state.", "r²SCAN+U can choose the wrong magnetic order, or give one to a crystal that really has none."], "caution": "The crystal's structure or ground state is in some doubt; see the notes after the results.", "structure": {"cell": {"a": 5.251, "b": 7.394, "c": 5.31}, "sites": [["Ca", "4e", 0, 0.25, 0.4921], ["Mn", "4a", 0, 0, 0], ["O", "4e", 0, 0.25, 0.9245], ["O", "8g", 0.25, 0.0414, 0.25]], "relaxed_in": "r²SCAN+U (U = 1.7 eV on Mn)", "starting_structure": "a calculated one from the Open Quantum Materials Database"}, "values": {"band_gap_eV": 2.34, "gap_type": "indirect", "valence_top_at": "zone-boundary point k = (0, 1, 0)", "conduction_bottom_at": "Γ", "least_direct_gap_eV": 2.39, "least_direct_gap_at": "Γ", "sizes_of_the_largest_moments_within_atomic_spheres_μB": {"Mn": 2.55}}, "measured": ["Measured on CaMnO3 (Pnma): band gap 1.55 eV (onset of optical conductivity).", "Measured on CaMnO3 (Pnma): optical gap 1.55 eV (at room temperature, from the onset of optical conductivity).", "Measured on CaMnO3 (orthorhombic perovskite, Pnma): ordered moment 2.75 μB (for Mn).", "Measured on CaMnO3 (perovskite, Pnma): ordered moment 2.6 μB (for Mn, neutron diffraction)."], "ground_state": {"method": "r²SCAN+U", "program": "dft", "energy_above_hull_meV_per_atom": 22, "band_gap_eV": 1.29, "magnetic_order": "antiferromagnetic"}, "notes_on_the_results": {"notes": ["The remaining notes are on the crystal's structure and ground state.", "The crystal's relaxation began in space group C2/c with 20 atoms in the primitive cell, and ended within 0.03 Å of the higher symmetry of space group Imma.", "Another structure of this formula, one from the Materials Project in space group Pnma, lies 9 meV per atom below the crystal."]}, "run_times": {"this_property": ["HSE06 single point with band energies (10 atoms, 4×4×4 k-mesh, bands at 2 k-points, spin-polarised): 10 s on 16 vCPUs (AMD EPYC)."]}}